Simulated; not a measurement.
{"formula": "MgNiFe4O8", "space_group": "R3m", "property": "relaxed structure and formation energy", "method": {"name": "r²SCAN+U (U = 2.4 eV on Ni and 2.5 eV on Fe)", "program": "dft", "known_error": "On oxides and halides with a U in our tests, it missed measured formation enthalpies by 0.03 eV per atom and volumes by 1% on average. Its competing phases and elements may have used any of our builds. Put on one zero, their energies agreed within 0.13 meV per atom in nine of ten, but about one magnetic run in fifty ended in another state."}, "notes": ["A learned potential took the relaxation's first steps, and DFT finished it. No distortion of lower symmetry was looked for, except any that an order of spins or orbitals brings, so the crystal may be unstable against one.", "The hull is built from a list of measured and predicted phases of these elements, in the same method. Most of those were relaxed by a learned potential and then loosely by DFT, which in a few left the potential's cell as it was.", "The energies of the metals with a U, and of O₂, F₂ and Cl₂, each have a shift that is fitted to measured formation enthalpies.", "A label such as Fe1 counts that element's sites, in the structure's order.", "The formation energy is relative to hcp Mg, Ni's fitted energy, Fe's fitted energy and O₂'s fitted energy.", "The relaxed crystal is itself among the listed phases, one from the Materials Project.", "In our tests on oxides, the gap in r²SCAN with a U missed measured ones by 0.5 eV on average, and was about as often too wide as too narrow.", "r²SCAN+U can choose the wrong magnetic order, or give one to a crystal that really has none."], "structure": {"cell": {"a": 5.962, "c": 14.508}, "sites": [["Mg", "3a", 0, 0, 0], ["Ni", "3a", 0, 0, 0.376], ["Fe", "3a", 0, 0, 0.7546], ["Fe", "9b", 0.1641, 0.8359, 0.2114], ["O", "3a", 0, 0, 0.1354], ["O", "3a", 0, 0, 0.6218], ["O", "9b", 0.1596, 0.8404, 0.4646], ["O", "9b", 0.178, 0.822, 0.9545]], "relaxed_in": "r²SCAN+U (U = 2.4 eV on Ni and 2.5 eV on Fe)", "before_relaxation": {"source": "a calculated one from the Materials Project", "space_group": "R3m", "cell": {"a": 6.035, "c": 14.727}, "sites": [["Mg", "3a", 0, 0, 0], ["Ni", "3a", 0, 0, 0.375], ["Fe", "3a", 0, 0, 0.753], ["Fe", "9b", 0.1634, 0.8366, 0.211], ["O", "3a", 0, 0, 0.1355], ["O", "3a", 0, 0, 0.6191], ["O", "9b", 0.1591, 0.8409, 0.4636], ["O", "9b", 0.1779, 0.8221, 0.9538]]}}, "values": {"formation_energy_eV_per_atom": -1.822, "energy_above_hull_meV_per_atom": 32, "band_gap_eV": 1.78, "gap_is_direct": false, "least_direct_gap_eV": 2.36, "density_g_per_cm3": 4.84, "volume_Å3_per_atom": 10.63, "magnetic_order": "ferrimagnetic", "kind_of_order_is_decided_in_this_method": true, "net_moment_μB_per_formula_unit": 12.0, "dimensions_of_bonding": 3, "is_polar": true, "nearest_neighbours_Å": {"Fe–O": 1.9, "Mg–O": 1.95, "Ni–O": 2.05}, "neighbours": {"Mg": "4 O (3 at 1.95 and 1 at 1.96 Å) [MgO₄ tetrahedron]", "Ni": "6 O (3 at 2.05 and 3 at 2.09 Å) [NiO₆ octahedron, angles 85 to 94°]", "Fe1": "4 O (3 at 1.90 and 1 at 1.93 Å) [FeO₄ tetrahedron]", "Fe2": "6 O at 1.99 to 2.08 Å [FeO₆ octahedron, angles 86 to 94°]", "O1": "1 Mg at 1.96 Å and 3 Fe at 2.02 Å", "O2": "4 Fe (1 at 1.93 and 3 at 2.08 Å)", "O3": "3 Fe (1 at 1.90 and 2 at 2.06 Å) and 1 Ni at 2.09 Å", "O4": "1 Mg at 1.95 Å, 2 Fe at 1.99 Å and 1 Ni at 2.05 Å"}, "shortest_distances_of_other_pairs_Å": {"Ni–Fe": 2.93, "Fe–Fe": 2.93, "Mg–Fe": 3.47, "Mg–Ni": 3.5}, "lowest_mixture_of_other_formulas": [{"formula": "MgFe2O4", "space_group": "P4_122", "share_of_atoms": 0.5, "formation_energy_eV_per_atom": -2.111, "structure_is_from": "the Materials Project"}, {"formula": "NiFe2O4", "space_group": "Imma", "share_of_atoms": 0.5, "formation_energy_eV_per_atom": -1.598, "structure_is_from": "the Materials Project"}], "energy_above_that_mixture_meV_per_atom": 32}, "measured": ["Measured on MgFe4NiO8 (alloy, Fd-3m): band gap 1.92 eV (nanostructure, UV-visible spectroscopy).", "Measured on MgFe4NiO8 (alloy, Fd-3m): band gap 1.85 eV (nanostructure, diffuse reflectance).", "Measured on MgFe4NiO8 (alloy, Fd-3m): saturation moment per atom 0.2132 μB (nanostructure, 5 K, SQUID saturation magnetization)."], "notes_on_the_results": {"notes": ["Through its 4 O, Mg shares corners with 3 Ni and 9 Fe. Through its 6 O, Ni shares edges with 6 Fe, and corners with 3 Mg and 3 Fe. Through its 4 O, Fe1 shares corners with 3 Ni and 9 Fe (Fe–O–Fe 123°). Through its 6 O, Fe2 shares edges with 2 Ni and 4 Fe, and corners with 3 Mg and 3 Fe (Fe–O–Fe 123°).", "Another structure of this formula, one from the Materials Project in space group C2/m, lies 32 meV per atom below the crystal. That structure has a formation energy of −1.854 eV per atom and 10.5 Å³ per atom, and is listed with 14 atoms in its primitive cell. On its own mesh of k-points, that structure's gap is 1.6 eV in r²SCAN+U (a full calculation may find another magnetic order, and a gap that differs by about 1 eV).", "Occupations of the d shells' natural orbitals, out of 1 for each spin, with U = 2.5 eV on Fe and 2.4 eV on Ni: Ni, majority 1.00 × 3, 0.99 × 2 and minority 0.99 × 3, 0.16 × 2; Fe1, majority 0.99 × 5 and minority 0.21 × 2, 0.20, 0.13 × 2; Fe2, majority 1.00 × 3, 0.99 × 2 and minority 0.28, 0.27, 0.09, 0.08 × 2.", "The band gap runs from the top of the valence bands at Γ in the majority spin to the bottom of the conduction bands at Γ in the other. The least direct gap within one spin lies at the zone-boundary point k = (0, 0.5, 1). Here k is in the reciprocal axes of the conventional cell."]}, "run_times": {"relaxation_and_ground_state": ["The learned potential PET-OMat, first guess at the structure, which DFT may not use (14 atoms): 11 s on 4 vCPUs (AMD EPYC).", "r²SCAN+U single point, 15 runs: from 9 s (14 atoms, 4×4×4 k-mesh, light settings) to 20 s (14 atoms, 4×4×4 k-mesh, spin-polarised) on 4 vCPUs (AMD EPYC), summing to 3.8 min.", "r²SCAN+U single point, 3 runs (spin-polarised): from 11 s (28 atoms, 32 k-points, light settings) to 14 s (14 atoms, 7×7×7 k-mesh) on 16 vCPUs (AMD EPYC), summing to 39 s.", "r²SCAN+U relaxation, 2 runs (14 atoms, 4×4×4 k-mesh, spin-polarised, 5 steps): 22 to 24 s each on 4 vCPUs (AMD EPYC).", "r²SCAN+U single point with band energies, 2 runs (14 atoms, 7×7×7 k-mesh, spin-polarised): 17 s (bands at 19 k-points) and 25 s (bands at 62 k-points) on 16 vCPUs (AMD EPYC).", "Together these used 41 vCPU-minutes."]}}